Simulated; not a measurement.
{"formula": "TaMoCo6", "space_group": "P-6m2", "property": "altermagnetism and spin splitting", "method": {"name": "r²SCAN", "program": "dft", "known_error": "Its classing of a given order agreed with a second analysis for all 137 antiferromagnets in our tests, so it is as sure as the calculated order and structure."}, "notes": ["The values leave out spin–orbit coupling.", "The remaining notes are on the crystal's structure and ground state.", "r²SCAN puts the magnetic metals Cr, Fe and Co too low in energy beside many of their compounds, so one that has been made can seem unstable, most of all where that element is among its competing phases.", "A non-collinear magnetic order, of which none was calculated, may be lower.", "r²SCAN can give a metal moments that are too large, or that the real one lacks, and can choose the wrong order."], "caution": "The crystal's structure or ground state is in some doubt; see the notes after the results.", "values": {"is_altermagnet": false, "largest_spin_moment_within_a_sphere_μB": 1.26}, "structure": {"cell": {"a": 5.104, "c": 4.172}, "sites": [["Ta", "1a", 0, 0, 0], ["Mo", "1d", "1/3", "2/3", 0.5], ["Co", "3j", 0.5037, 0.4963, 0], ["Co", "3k", 0.8259, 0.1741, 0.5]], "relaxed_in": "r²SCAN", "starting_structure": "a calculated one from the Materials Project"}, "ground_state": {"method": "r²SCAN", "program": "dft", "energy_above_hull_meV_per_atom": 73, "magnetic_order": "antiferromagnetic"}, "notes_on_the_results": {"notes": ["In the calculated order, spins are parallel out to 2.53 Å, and opposed in 2/3 of the Co1–Co1 pairs at 2.61 Å and in 2/3 of the Co2–Co2 pairs at 2.67 Å. An element's sites are numbered as they come in the structure. The real crystal's pattern can be another.", "It isn't an altermagnet, since a translation takes one spin's atoms to the other's, which makes the two spins' bands the same at every k-point. None of the orders that were searched is one.", "The remaining notes are on the crystal's structure and ground state.", "Learned potentials relaxed some other structures of this formula and put them higher, and DFT didn't calculate them, so one may still be lower.", "In its magnetic order, a distortion shifts atoms by up to 0.04 Å, which is averaged out in the structure that is given."]}}